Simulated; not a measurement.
{"formula": "Y3TlC", "space_group": "Pm-3m", "property": "optical response and colour of a metal", "method": {"name": "r²SCAN", "program": "dft", "known_error": "In our tests on 21 metals, its reflectance near 633 nm missed the measured one by 4 percentage points in the median, but by 19 to 28 in copper, TiN and AuAl₂, and in an earlier test by 38 in VN."}, "notes": ["The spectrum is that of independent particles, without local fields or spin–orbit coupling. The free electrons' damping isn't calculated, but taken as 0.1 eV. The transitions between bands are smeared by 0.1 eV, and their lifetimes, which would smooth peaks and dips, are left out.", "A reflectance is a flat surface's at normal incidence, and the colour is that of its mirror reflection in daylight. They and ε are means over polarisations. The film is free-standing and has that mean ε, and the sunlight is AM1.5G. The sphere is far smaller than the wavelength, and a value for a range is a mean over photon energy. The dip is the lowest clear local minimum from 390 to 750 nm, and its place is only rough."], "caution": "Some of these results are doubtful; see the notes after them.", "values": {"unscreened_plasma_energy_of_free_electrons_eV": null, "lowest_plasmon_eV": null, "interband_onset_eV": null, "reflectance_percent": {"450 nm": 48, "550 nm": 43, "633 nm": 46, "650 nm": 47}, "permittivity_at_633_nm": {"ε1": 6.9, "ε2": 17}, "dip_in_reflectance": {"wavelength_nm": 520, "reflectance_percent": 41}, "interband_ε2": {"0.5 eV": 21, "0.75 eV": 17, "1 eV": 15, "1.25 eV": 13, "1.5 eV": 17, "2 eV": 17, "3 eV": 16, "5 eV": 7.4}, "colour_CIELAB": {"L*": 72, "a*": 6, "b*": -4, "C*": 7}, "sunlight_absorbed_by_an_opaque_piece_percent": 54, "daylight_through_a_10_nm_film_percent": 29, "absorption_of_a_small_sphere_in_water_um2_per_um3": {"400 to 700 nm": 12, "700 to 1350 nm": 3.7}, "mean_interband_ε2_from_800_to_2500_nm": 16}, "structure": {"cell": {"a": 4.91}, "sites": [["Y", "3c", 0, 0.5, 0.5], ["Tl", "1a", 0, 0, 0], ["C", "1b", 0.5, 0.5, 0.5]], "relaxed_in": "r²SCAN", "starting_structure": "a calculated one from the Materials Project"}, "ground_state": {"method": "r²SCAN", "program": "dft", "energy_above_hull_meV_per_atom": 0, "magnetic_order": "none"}, "notes_on_the_results": {"notes": ["In this method it is a semimetal, whose few free carriers depend on how the Fermi level is smeared. Their plasma energy comes out about 0.6 eV, which is too rough to count as a value, and the plasmon gets none either.", "Up to 8 eV, the mean ε₂ of the transitions between bands has local peaks of 22 at 1.7 eV, 21 at 2.8 eV, 14 at 4.0 eV and 4.8 at 6.8 eV. It is already over 1 at 0.3 eV, the lowest energy that is looked at, so no onset is given.", "Between 0.5 and 5 eV, a small sphere of it in water absorbs with its most prominent peak at 3.44 eV, where its cross-section for each volume is 41 μm² per μm³ and ε is −0.84 + 8.2i. By 5 eV that cross-section has risen further, to 72. The sphere's plasmon needs ε₁ near −3.5 and a small ε₂.", "The remaining notes are on the crystal's structure and ground state.", "The ground state's bands, in r²SCAN, touch or overlap only slightly, and that functional can close a real gap."]}, "run_times": {"this_property": ["r²SCAN single point with independent-particle optics (5 atoms, 500 k-points, 49 empty bands): 1.8 min on 4 vCPUs (AMD EPYC)."]}}